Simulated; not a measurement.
{"step": "Mo((CH3)3CN)2(N(CH3)2)2* → Mo((CH3)3CN)2(N(CH3)2)* + N(CH3)2*", "covered_by": "N(CH3)2*, 4 in the cell, or 2.4 a nm²", "face": "tetragonal MoSi₂(112)", "about": "Part of a network of reactions for the thermal atomic layer deposition of MoSi2 on itself. The slab was cut from the crystal at rev-vdW-DF2's lattice (a = 3.215, c = 7.867 Å), and is 8.3 Å thick, with its lowest 57% of atoms held and Si outermost. In rev-vdW-DF2 it had the lowest surface energy of 19 endings of 9 low-index faces that aren't polar, each in its smallest cell, at chemical potentials midway between those of the film's equilibria with its two neighbouring solids. In rev-vdW-DF2's tests of this slab with Cl, CO and an adatom, a finer k-mesh than the energies' moved an energy of adsorption by up to 0.02 eV (1.8%), a wider cell (where the site was the same) by 0.03 eV (2.3%), and more held layers by 0.09 eV (7.4%), where the percentages are of those energies' mean size. Its outer atoms shift off their symmetric places, in patterns that lie within 0.02 eV a cell of one another. The film is taken to be this form of the crystal, though it may grow in another, or be amorphous.", "method": "Plane-wave PAW DFT in our DFT code. rev-vdW-DF2 made the structures and vibrations, from starts that learned potentials proposed, and r²SCAN+rVV10, optB88-vdW and RPBE are single points on those structures. optB88-vdW is close kin to rev-vdW-DF2, so their agreement shows little. RPBE has no dispersion, so it binds large fragments too weakly, to the slab and to each other. A star marks what is adsorbed. Energies are electronic, with no zero-point energy unless they say so. PET-MAD ran with D3 dispersion. The slab is Mo32Si80, with its lowest 64 atoms held, in a cell of 1.65 nm² by 27.5 Å, with a dipole correction. Its k-mesh is 2×2 shifted for structures and 2×2 shifted for energies, which are extrapolated from a Gaussian smearing of 0.2 eV. Each energy had a search for lower electronic states. rev-vdW-DF2's also tested for a magnet, and the other methods have spin only where it found one. In a bond or a structure the slab's atoms are marked (s) and the layer's (l), and z is from the slab's highest atom under the layer alone. Atoms count as bonded within 1.22 times the sum of their covalent radii plus 0.1 Å, and hollows of different stacking aren't told apart. Wavenumbers are with the slab held still, so by the reduced mass the stretch of a bond to one of its atoms is too low, by up to about half where that atom is much the lighter. The layer is held still too, so the stretch of a heavy atom's bond to one of its light atoms can be several times too low. The layer's copies are spectators, and whatever the equation names is added to them. Every structure has that same count, which stay whole on the slab but are arranged anew, and its energy is taken against the layer alone, as its own search arranged it, which needn't be the lowest way. What is added can squeeze the spectators into the rest of a small cell, which can cost more than on a wide face at this coverage. Only a metal atom that is added, bare or in a complex, may bond to spectators, and not if one of its ligands is their like. Any other bond to one counts as another species, and so as another step. Whether such a layer would form, or last at a process's temperature, isn't tested here. Each reactant and product is at its lowest found, in a cell of its own with the whole layer. But Mo((CH3)3CN)2(N(CH3)2)2* was sought by landing the free molecule, so a lower form may lie behind a barrier. A path may pass through such a form, and the values still count from the given one.", "the_layer_alone_in_rev-vdW-DF2": {"copies_by_their_bonds": {"N to 1 Si": 4}}, "search": "The learned potential PET-MAD began 18 scans and 40 guesses with the bonds half made, tried tops in 80 further arrangements of the spectators, and refined the lowest. A further search put DFT's top on the clean face among the spectators. DFT tried only the lowest few paths, and a lower one may exist. Moves between sites, of the spectators too, are taken to be faster than the step.", "known_errors": ["Against 15 barriers of small molecules on Ru, Rh, Ir and NiAl, derived from measurements (three are those of functionals that match molecular beams, one of them RPBE), the mean absolute error was 0.41 eV (46% of the mean size) in rev-vdW-DF2, 0.50 (55%) in r²SCAN+rVV10, 0.35 (39%) in optB88-vdW and 0.16 (18%) in RPBE. On average rev-vdW-DF2 put the 7 from the gas 0.56 eV (77%) too low, the 5 splittings on the surface 0.29 eV (31%) too low and the 3 recombinations 0.28 eV (22%) too high. In rev-vdW-DF2, 29 differences between them of over 0.2 eV (0.87 on average) were 58% off, and 86% had the right sign. So rev-vdW-DF2 missed our pass mark (0.2 eV and 25%, with differences under 50% off and 85% right in sign). RPBE met it. Trends between faces are barely tested. No measured case had a halogen, a precursor or a large ligand, or was on Mo or a silicide.", "In all 26 whole reactions that were checked against tabulated enthalpies (of metal halides, carbonyls and RuO₄), all four methods put the way from the gaseous precursor to the film too far uphill, by a mean 1.6 to 1.9 eV a molecule (47% to 57% of the mean size). Their spread doesn't show this error, and how it's shared among the steps is unknown.", "That check is of clean faces. Among spectators only two values were checked, water's binding among O on Ru and CO's barrier to burning among O on Rh (with 0.44 of a layer, against the measured 0.5), and the mean absolute error was 0.18 eV (20% of the mean size) in rev-vdW-DF2, 0.33 (37%) in r²SCAN+rVV10, 0.18 (21%) in optB88-vdW and 0.27 (30%) in RPBE. These are too few for a pass.", "A lower arrangement may exist. A fragment that is no step's reactant has seldom had such a start.", "Of 161 random states and tops on covered faces, a search twice as long from another seed found one lower by over 0.1 eV for 29 (18%), by 1.12 eV at most, and only a higher one for 25. It found one for 1 of the 2 that had none.", "In 14 random cases with no spin in the narrower cells, VASP's r²SCAN+rVV10 gave the saddles' heights over their two ends within 0.008 eV of this program's on average (1.0% of their mean size), and 0.04 eV at worst."], "outcome": "The top is a saddle that was converged on DFT's forces, with a negative curvature along its mode. DFT relaxations from its two sides gave the structures before and after it. Those could stop at 0.05 eV/Å, so either may be a shelf and no true minimum.", "top_above_the_reactants_eV": {"covered": {"rev-vdW-DF2": 0.91, "r²SCAN+rVV10": 0.97, "optB88-vdW": 0.88, "RPBE": 1.21, "range": "0.33 eV, 33% of their mean size (0.09 eV without RPBE)"}, "clean": {"rev-vdW-DF2": 0.3, "r²SCAN+rVV10": 0.36, "optB88-vdW": 0.3, "RPBE": 0.23}}, "top_above_the_free_molecule_eV": {"covered": {"rev-vdW-DF2": -1.27, "r²SCAN+rVV10": -1.7, "optB88-vdW": -1.58, "RPBE": 3.16, "range": "4.86 eV, 252% of their mean size (0.43 eV without RPBE)", "signs": "differ, but only by RPBE's"}, "clean": {"rev-vdW-DF2": -2.78, "r²SCAN+rVV10": -3.11, "optB88-vdW": -2.95, "RPBE": 0.18}}, "rise_of_the_top_from_the_clean_face_eV": {"rev-vdW-DF2": 1.51, "r²SCAN+rVV10": 1.41, "optB88-vdW": 1.37, "RPBE": 2.99, "range": "1.62 eV, 89% of their mean size (0.14 eV without RPBE)", "signs": "agree"}, "entrance": "PET-MAD pressed the molecule through the layer onto the slab and lifted it off in several ways, and DFT relaxed only the highest point of the lowest one or two, with the height of its centre held and springs that keep its bonds from stretching far, which can raise it. A point whose layer then moved by over 0.8 Å is passed over, so the easiest way in may be lower. It lay 5.7 Å from the slab, and at -0.15 eV against the free molecule in rev-vdW-DF2. So no clear barrier over the gas was seen, but the potential may hide one further in. The layer moved by up to 0.8 Å in that relaxation, so a point further in may lie higher.", "rates": {"about": "By transition-state theory, at kT/h over the highest in free energy of the top and the two sides, with no tunnelling, diffusion or count of equivalent paths. Where two fragments meet, a constant is per site, and is to be multiplied by both coverages. The adsorbate's atoms vibrate harmonically on a rigid slab, with imaginary modes and those under 50 cm⁻¹ raised to that, which understates the entropy of what is loosely bound. They leave out the layer's own vibrations and the entropy of its arrangements. The products apart have no energy here, so no rise to them is counted.", "°C": [200, 300, 400], "forward": {"rev-vdW-DF2_zero_point_change_to_the_top_eV": -0.01, "rev-vdW-DF2_prefactor_over_the_top_at_300_°C_per_s": "9.2e+11", "log10_rate_constant_per_s": {"rev-vdW-DF2": [2.4, 4.1, 5.3], "r²SCAN+rVV10": [1.7, 3.5, 4.8], "optB88-vdW": [2.7, 4.3, 5.5], "RPBE": [-0.8, 1.4, 3.0], "range": [3.5, 2.9, 2.5], "range_without_RPBE": [1.0, 0.8, 0.7]}}, "from_the_gas": {"about": "Of an ideal gas that is trapped at every collision, and then either leaves or takes this step, on 15 sites a nm². It assumes a free way to where the path begins, which may be a ready hole in the layer, so the real chance may be orders of magnitude lower.", "collisions_per_site_and_s_at_10_Pa": [4500.0, 4100.0, 3700.0], "log10_chance_per_collision_if_the_way_in_is_free": {"rev-vdW-DF2": [-0.1, -1.6, -3.1], "r²SCAN+rVV10": [0.0, 0.0, -0.2], "optB88-vdW": [0.0, 0.0, -0.8], "RPBE": [-46.7, -40.6, -36.2], "range": [46.7, 40.6, 36.0], "range_without_RPBE": [0.1, 1.6, 2.9]}}}, "in_rev-vdW-DF2": {"apart": {"Mo((CH3)3CN)2(N(CH3)2)2*": "Mo to 1 Mo and 1 Si; N to 1 Si (×2)"}, "along_the_path": {"before": {"eV_against_the_top_on_the_structures_mesh": -0.13, "parting_Mo1–N34_Å": 2.31, "bonded": "Mo to 2 Si; N to 1 Si (×3)"}, "top": {"eV_against_the_top_on_the_structures_mesh": 0.0, "parting_Mo1–N34_Å": 2.59, "bonded": "Mo to 1 Mo and 2 Si; N to 1 Si (×3)"}, "after": {"eV_against_the_top_on_the_structures_mesh": -1.16, "parting_Mo1–N34_Å": 4.26, "bonded": "Mo to 1 Mo and 3 Si; N to 1 Si (×3)"}}, "at_the_top": {"bonds_to_the_slab_Å": {"Mo1–Si(s)": [2.59, 2.96], "Mo1–Mo(s)": [3.44], "N29–Si(s)": [1.85], "N34–Si(s)": [1.9], "N43–Si(s)": [1.88]}, "own_bonds_Å": {"C2–C6": 1.55, "C6–C7": 1.55, "C6–C11": 1.55, "Mo1–N15": 1.8, "C6–N15": 1.46, "C16–C20": 1.53, "C20–C21": 1.53, "C20–C25": 1.53, "Mo1–N29": 1.93, "C20–N29": 1.5, "Mo1–N34": 2.59, "C30–N34": 1.48, "N34–C35": 1.47, "Mo1–N43": 2.33, "C39–N43": 1.48, "N43–C44": 1.48}, "bader_charge_e": -1.29, "bader_charges_e": {"Mo1": 1.64, "C2": 0.03, "C6": 0.38, "C7": 0.02, "C11": 0.02, "N15": -1.0, "C16": 0.02, "C20": 0.33, "C21": 0.0, "C25": 0.02, "N29": -1.37, "C30": 0.28, "N34": -1.27, "C35": 0.3, "C39": 0.28, "N43": -1.32, "C44": 0.28}, "work_function_eV": {"the_layer_alone": 3.87, "with_it": 3.21}, "wavenumbers_cm-1": "121i 55 60 74 94 101 109 118 131 135 137 148 166 170 188 198 202 211 216 233 238 247 251 255 260 271 278 294 303 305 309 315 322 329 354 371 380 384 389 402 436 464 472 488 500 519 531 545 615 772 795 874 875 884 885 899 913 922 923 942 998 1003 1012 1015 1020 1025 1047 1059 1068 1103 1107 1122 1136 1152 1158 1161 1172 1197 1200 1203 1223 1333 1338 1340 1344 1370 1371 1373 1378 1393 1399 1411 1413 1415 1416 1423 1426 1428 1429 1431 1432 1434 1436 1440 1443 1448 1452 1453 1456 1466 1470 2879 2923 2932 2933 2936 2945 2946 2954 2954 2961 2989 2994 2997 3001 3002 3011 3016 3019 3021 3026 3026 3029 3036 3037 3039 3051 3051 3057 3074 3082", "to_the_nearest_spectators_Å": ["H37–H(l) 2.03", "H41–H(l) 2.09", "H23–H(l) 2.18"], "structure_Å": "Mo1 0.00 0.00 1.70; C2 0.77 1.09 5.48; H3 1.16 1.06 6.51; H4 -0.33 1.13 5.52; H5 1.12 2.02 5.02; C6 1.25 -0.16 4.70; C7 0.76 -1.38 5.52; H8 1.12 -2.33 5.12; H9 1.15 -1.29 6.55; H10 -0.33 -1.43 5.58; C11 2.79 -0.20 4.68; H12 3.17 -0.30 5.71; H13 3.16 -1.05 4.10; H14 3.22 0.72 4.25; N15 0.69 -0.17 3.35; C16 -2.54 -0.59 4.14; H17 -1.53 -0.29 4.44; H18 -3.24 -0.32 4.95; H19 -2.57 -1.68 4.01; C20 -2.95 0.14 2.86; C21 -4.29 -0.40 2.39; H22 -4.70 0.20 1.56; H23 -5.01 -0.35 3.23; H24 -4.21 -1.44 2.05; C25 -3.09 1.64 3.17; H26 -3.92 1.80 3.87; H27 -3.31 2.20 2.25; H28 -2.17 2.03 3.62; N29 -1.92 -0.03 1.78; C30 1.78 -2.79 2.34; H31 1.77 -2.47 3.39; H32 2.56 -2.24 1.80; H33 2.02 -3.87 2.31; N34 0.46 -2.54 1.72; C35 -0.59 -3.11 2.57; H36 -0.71 -2.49 3.47; H37 -0.31 -4.13 2.90; H38 -1.54 -3.16 2.03; C39 -0.04 3.09 2.32; H40 -0.23 2.78 3.36; H41 0.39 4.11 2.33; H42 -0.98 3.12 1.76; N43 0.90 2.14 1.68; C44 2.22 2.22 2.34; H45 2.10 2.24 3.43; H46 2.82 1.34 2.06; H47 2.76 3.13 2.02; Mo(s) -0.73 1.35 -1.38; Si(s) 0.15 -0.95 -0.70; Si(s) -2.42 -0.12 0.00; Si(s) 0.50 -3.24 -0.04; Si(s) 1.03 2.56 -0.15; H(l) -0.41 -5.93 1.97; H(l) 2.03 5.27 1.79; H(l) -6.46 -1.83 2.57"}}, "notes": ["Mo((CH3)3CN)2(N(CH3)2)2* is bound differently on the clean face (Mo to 1 Mo and 2 Si; N to 1 Si (×2)), so the two faces' values are of unlike states.", "In RPBE the reactant lies above the free molecule at this structure, so barriers and rates from that state mean little there."], "notes_on_the_results": {"doubts": ["The top, with the layer, moves an atom of the slab by about 0.79 Å, so it doesn't simply lie on the face as that was cut."]}, "run_times": ["a search for a fragment's layers with the learned potential PET-MAD (229 atoms): 10,271 s on 16 vCPUs (AMD EPYC).", "anneals by molecular dynamics, and relaxations with a learned potential, and not DFT (148 atoms): 136 s on one shared H100.", "relaxations with a learned potential, and not DFT (148 atoms): 2 s on one shared H100.", "rev-vdW-DF2 relaxation of a slab in our DFT code, 5 runs (148 atoms): 259 to 617 s each on 16 vCPUs (AMD EPYC, Intel Xeon).", "rev-vdW-DF2 single point on a slab in our DFT code, with a search for lower electronic states, 4 runs (148 to 195 atoms): 38 to 767 s each on 16 vCPUs (AMD EPYC, Intel Xeon).", "a search for a fragment's poses with the learned potential PET-MAD (159 atoms): 3,012 s on 16 vCPUs (AMD EPYC).", "a search for a step's saddles with the learned potential PET-MAD, 3 runs (159 to 195 atoms): 4,133 to 4,710 s each on 16 vCPUs (AMD EPYC, Intel Xeon).", "a search for a fragment's poses among spectators with the learned potential PET-MAD (195 atoms): 3,075 s on 16 vCPUs (Intel Xeon).", "rev-vdW-DF2 search for a saddle and its ends in our DFT code, with the learned potential PET-MAD choosing the steps (195 atoms): 7,715 s on 16 vCPUs (Intel Xeon).", "r²SCAN+rVV10 single point on a slab in our DFT code, with a search for lower electronic states, 2 runs (148 to 195 atoms): 177 to 348 s each on 16 vCPUs (AMD EPYC, Intel Xeon).", "optB88-vdW single point on a slab in our DFT code, with a search for lower electronic states, 2 runs (148 to 195 atoms): 48 to 49 s each on 16 vCPUs (AMD EPYC).", "RPBE single point on a slab in our DFT code, with a search for lower electronic states, 2 runs (148 to 195 atoms): 46 to 59 s each on 16 vCPUs (AMD EPYC, Intel Xeon).", "rev-vdW-DF2 force constants of an adsorbate by finite differences in our DFT code, 8 runs (195 atoms): 1,284 to 2,611 s each on 16 vCPUs (AMD EPYC, Intel Xeon)."]}